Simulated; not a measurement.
{"formula": "Cs2Pa(BO3)2", "space_group": "R-3m", "property": "altermagnetism and spin splitting", "method": {"name": "r²SCAN", "program": "dft", "known_error": "Its classing of a given order agreed with a second analysis for all 137 antiferromagnets in our tests, so it is as sure as the calculated order and structure."}, "notes": ["These values belong to the calculated collinear order, which may well not be the real one, and another order would have others.", "The values leave out spin–orbit coupling.", "The remaining notes are on the crystal's structure and ground state.", "Few compounds of Pa have been made, so a missing competing phase is likelier than usual.", "A partly filled 5f shell has several states in r²SCAN, and a calculation can end in one that is up to 0.1 eV per atom above the lowest, with another gap and another ranking of the magnetic orders.", "The moments on protactinium are the spins alone, without the orbital moment, which opposes the spin and is usually as large or larger. The real moments on protactinium, and their order, may be quite different, or they may vanish.", "r²SCAN puts the filled 5f levels of protactinium too high and the empty ones too low, so the real gap may be much wider than r²SCAN's, as it was by 1.5 to 2 eV in our tests of three dioxides.", "With spin–orbit coupling a gap in r²SCAN is usually too narrow, so it needn't be nearer the real one than the gap without.", "r²SCAN can choose the wrong magnetic order, or give one to a crystal that really has none."], "caution": "The crystal's structure or ground state is in some doubt; see the notes after the results.", "values": {"is_altermagnet": false, "largest_spin_moment_within_a_sphere_μB": 0.79}, "structure": {"cell": {"a": 5.626, "c": 20.528}, "sites": [["Cs", "6c", 0, 0, 0.2117], ["Pa", "3a", 0, 0, 0], ["B", "6c", 0, 0, 0.3965], ["O", "18h", 0.1419, 0.8581, 0.6029]], "relaxed_in": "r²SCAN", "starting_structure": "a calculated one from the Alexandria database"}, "ground_state": {"method": "r²SCAN", "program": "dft", "energy_above_hull_meV_per_atom": 8, "magnetic_order": "antiferromagnetic", "kind_of_order_is_decided_in_this_method": false}, "notes_on_the_results": {"notes": ["In the calculated order, spins are opposed in 2/3 of the Pa–Pa pairs at 5.63 Å and in 2/3 at 7.57 Å. The real crystal's pattern can be another.", "It isn't an altermagnet, since a translation takes one spin's atoms to the other's, which makes the two spins' bands the same at every k-point. None of the orders that were searched is one.", "The remaining notes are on the crystal's structure and ground state.", "The magnetic order is undecided, since the lowest states are too close to rank with confidence.", "The gap depends on the order: in r²SCAN and on the same k-points, another state, with a net moment of 1.0 μB per formula unit, has a gap that is 0.15 eV narrower."]}}